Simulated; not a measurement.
{"formula": "ZrTi2Zn3", "space_group": "P4/mmm", "property": "relaxed structure and formation energy", "method": {"name": "r²SCAN", "program": "dft", "known_error": "On alloys and other crystals with few anions or none in our tests, it missed measured formation enthalpies by 0.05 eV per atom and volumes by 1.5% on average. Its competing phases and elements may have used any of our builds. Put on one zero, their energies agreed within 0.13 meV per atom in nine of ten, but about one magnetic run in fifty ended in another state."}, "notes": ["A learned potential took the relaxation's first steps, and DFT finished it. No distortion of lower symmetry was looked for, except any that an order of spins or orbitals brings, so the crystal may be unstable against one.", "The hull is built from a list of measured and predicted phases of these elements, in the same method. Most of those were relaxed by a learned potential and then loosely by DFT, which in a few left the potential's cell as it was.", "In our tests the cohesive energies of 22 transition metals missed by 0.4 eV per atom on average, and a compound carries its elements' errors in proportion.", "The states at the Fermi level are averaged over about 0.1 eV.", "A label such as Zn1 counts that element's sites, in the structure's order.", "The formation energy is relative to ω-Zr (lower in r²SCAN than its usual form), ω-Ti (lower in r²SCAN than its usual form) and hcp Zn.", "Our list of phases has no other structure of this formula, so none was compared."], "caution": "Some of these results are doubtful; see the notes after them.", "values": {"formation_energy_eV_per_atom": -0.256, "energy_above_hull_meV_per_atom": 26, "cohesive_energy_eV_per_atom": 3.5, "band_gap_eV": 0.0, "states_at_fermi_level_per_eV_per_atom": 0.22, "unenhanced_sommerfeld_coefficient_mJ_per_K2_per_mol_of_atoms": 0.52, "density_g_per_cm3": 6.52, "volume_Å3_per_atom": 16.27, "magnetic_order": "antiferromagnetic", "kind_of_order_is_decided_in_this_method": false, "net_moment_μB_per_formula_unit": 0.0, "dimensions_of_bonding": 3, "is_polar": false, "nearest_neighbours_Å": {"Ti–Zn": 2.7, "Zr–Zn": 2.88}, "neighbours": {"Zr": "8 Zn at 2.88 Å, 4 Zr at 3.19 Å and 2 Ti at 3.28 Å", "Ti": "8 Zn (4 at 2.70 and 4 at 2.72 Å), 5 Ti (1 at 3.03 and 4 at 3.19 Å) and 1 Zr at 3.28 Å", "Zn1": "8 Ti at 2.72 Å and 6 Zn (2 at 2.99 and 4 at 3.19 Å)", "Zn2": "4 Ti at 2.70 Å, 4 Zr at 2.88 Å and 5 Zn (1 at 2.99 and 4 at 3.19 Å)"}, "lowest_mixture_of_other_formulas": [{"formula": "TiZn", "space_group": "P4/mmm", "share_of_atoms": 0.667, "formation_energy_eV_per_atom": -0.263, "structure_is_by_analogy": true}, {"formula": "ZrZn", "space_group": "Pm-3m", "share_of_atoms": 0.333, "formation_energy_eV_per_atom": -0.322, "structure_is_from": "the Materials Project"}], "energy_above_that_mixture_meV_per_atom": 26}, "structure": {"cell": {"a": 3.192, "c": 9.58}, "sites": [["Zr", "1a", 0, 0, 0], ["Ti", "2g", 0, 0, 0.3419], ["Zn", "1d", 0.5, 0.5, 0.5], ["Zn", "2h", 0.5, 0.5, 0.1874]], "relaxed_in": "r²SCAN", "before_relaxation": {"source": "a calculated one from the Alexandria database", "space_group": "P4/mmm", "cell": {"a": 3.207, "c": 9.654}, "sites": [["Zr", "1a", 0, 0, 0], ["Ti", "2g", 0, 0, 0.3414], ["Zn", "1d", 0.5, 0.5, 0.5], ["Zn", "2h", 0.5, 0.5, 0.1871]]}}, "notes_on_the_results": {"notes": ["The relaxed crystal is itself among the listed phases, one from Alexandria.", "The magnetic order is undecided, since the lowest states are too close to rank with confidence. Only some starts reach its moments, and DFT often gives such a metal moments that the real one lacks, so this one's may not be real.", "In its magnetic order, a distortion strains the crystal by up to 0.3%, which is averaged out in the structure that is given.", "It has no gap, as the valence and conduction bands overlap, by at least 0.26 eV."]}, "run_times": {"relaxation_and_ground_state": ["The learned potential PET-MAD, first guess at the structure, which DFT may not use (6 atoms): 16 s on 4 vCPUs (AMD EPYC).", "r²SCAN single point, 21 runs: from 6 s (6 atoms, 324 k-points, light settings) to 31 s (12 atoms, 200 k-points, spin-polarised, light settings) on 4 vCPUs, summing to 4.8 min.", "r²SCAN single point (12 atoms, 486 k-points, spin-polarised): 32 s on 16 vCPUs (Intel Xeon).", "r²SCAN relaxation, 2 runs (6 atoms, 384 k-points, 4 steps): 10 to 12 s each on 4 vCPUs.", "r²SCAN relaxation (12 atoms, 486 k-points, spin-polarised, 5 steps): 52 s on 16 vCPUs (AMD EPYC).", "r²SCAN single point with band energies, 3 runs (12 atoms, 486 k-points, spin-polarised): from 16 s (bands at 32 k-points) to 52 s (bands at 644 k-points) on 16 vCPUs, summing to 1.8 min.", "Together these used 74 vCPU-minutes."]}}